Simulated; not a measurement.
{"formula": "Ni5PtAl2", "space_group": "Pbam", "property": "magnetocrystalline anisotropy and orbital moments", "method": {"name": "r²SCAN with spin–orbit coupling, in the projected form, by second variation, summed by tetrahedra, without the spins' canting", "program": "dft", "known_error": "On 20 ferromagnetic metals in our tests, given their measured structures and orders, it had the measured easy direction for 16 and the anisotropy constant within a factor of two for 10, but another order can reverse its sign. r²SCAN has no unique form for spins that can tilt. On 60 random magnets with small cells, in the DFT code but with smearing, older PAW data and coarser k-meshes, the spin–orbit part in its multicollinear form, which we trust less, differed from the projected form's by a median of 21%, and had the other sign for 6."}, "notes": ["With so heavy an element, second variation can be a third off a self-consistent result.", "The anisotropy is for 0 K, and includes the dipolar energy. We haven't tested the orbital moments against measurements.", "An element's sites are numbered as they come in the structure.", "The remaining notes are on the crystal's structure and ground state.", "r²SCAN can give a metal moments that are too large, or that the real one lacks, and can choose the wrong order."], "caution": "Some of these results are doubtful; see the notes after them.", "values": {"anisotropy_constant_MJ_per_m3": 0.096, "anisotropy_energy_meV_per_magnetic_atom": 0.011, "easy_axis": "a", "hard_axis": "c", "direction_is_clear_of_the_k_point_error": false, "spin_magnetisation_T": 0.23, "orbital_moments_μB": {"spins along a": {"Ni1": 0.03, "Ni2": 0.017, "Ni3": 0.017, "Pt": 0.026}, "spins along b": {"Ni1": 0.011, "Ni2": 0.026, "Ni3": 0.016, "Pt": 0.025}}}, "structure": {"cell": {"a": 5.123, "b": 10.228, "c": 3.562}, "sites": [["Ni", "2a", 0, 0, 0], ["Ni", "4g", 0.0073, 0.2469, 0], ["Ni", "4h", 0.2371, 0.8695, 0.5], ["Pt", "2c", 0, 0.5, 0], ["Al", "4h", 0.2477, 0.1277, 0.5]], "relaxed_in": "r²SCAN", "starting_structure": "a calculated one from the Alexandria database"}, "ground_state": {"method": "r²SCAN", "program": "dft", "energy_above_hull_meV_per_atom": 8, "magnetic_order": "ferromagnetic"}, "notes_on_the_results": {"notes": ["Spin–orbit coupling is added to the collinear state by second variation. In r²SCAN the spin moments within atomic spheres are Ni1 0.39, Ni2 0.43, Ni3 0.43, Pt 0.09, Al −0.03 μB.", "The easiest direction comes out as a. Spins along b cost 0.0112 meV per magnetic atom more, and along c, the hardest, 0.0604. The barrier between the first two is K = 0.096 MJ/m³, to within about 0.059 from the k-points and how they are summed. K is too near its error, so which direction is easier isn't settled.", "In meV per magnetic atom, the energy along b less that along a is made of +0.0125 from spin–orbit coupling in second variation with smearing, −0.0013 from removing the smearing and +0.0000 from the dipolar fields between the atoms (without a sample's shape). Half the change in each element's spin–orbit energy is Ni −0.0106, Pt +0.0231, Al +0.0000. That splits what two elements cause together equally between them, and would add up to the first part if second order were exact.", "Orbital moments are means over a site's atoms, projected on orthogonalised (Löwdin) atomic orbitals, in second variation, and positive where parallel to the atom's spin.", "The anisotropy field 2|K|/M would be 1.06 T and the hardness 1.53, but no field, magnetic hardness or energy product is given as a value, since K's sign isn't settled.", "The dipolar part is summed over the spin density of the run without spin–orbit coupling. It leaves out each atom's field on itself, taking an atom to be all the points that lie nearest to it.", "In its projected form, r²SCAN sees the spin density only along the direction that is being tested, so a tilt of the spins away from that direction has no exchange field. Symmetry lets the spins cant when they lie along some of these directions. The projected form leaves out the energy of that canting, which can exceed the whole anisotropy, and reverse its sign.", "The finest k-mesh has 1,728 points. The directions' energies are summed on it by tetrahedra, which have no smearing but converge more slowly with the k-mesh. The density, the spin and orbital moments and the elements' shares have a Gaussian smearing of 0.1 eV. The PAW data and the cutoff, of 627 eV, are the defaults of the DFT code."]}, "run_times": {"this_property": ["r²SCAN single point (16 atoms, 216 k-points, spin-polarised): 40 s on 8 vCPUs (Intel Xeon).", "NumPy and SciPy, dipolar sum over the spin density: 7 s on 8 vCPUs (Intel Xeon).", "r²SCAN single point with force-theorem magnetic anisotropy, continued from the converged state (16 atoms, 216 k-points, 1,728-point k-mesh for the non-self-consistent bands, spin-polarised): 6.7 min on 8 vCPUs (Intel Xeon).", "Together these used 60 vCPU-minutes."]}}